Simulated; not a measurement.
{"step": "CH2CH* → C2H2* + H*", "face": "Ru(10-11)", "about": "Part of a network of reactions for the thermal atomic layer deposition of Ru on itself. The slab was cut from the crystal at rev-vdW-DF2's lattice (a = 2.711, c = 4.276 Å), and is 6.5 Å thick, with its lowest 50% of atoms held. In rev-vdW-DF2 its surface energy is 10% above that of the lowest face that was tried, (0001). In rev-vdW-DF2's tests of this slab with Cl, CO and an adatom, a finer k-mesh than the energies' moved an energy of adsorption by up to 0.02 eV (1.0%), a wider cell (where the site was the same) by 0.008 eV (0.4%), and more held layers by 0.09 eV (4.8%), where the percentages are of those energies' mean size.", "method": "Plane-wave PAW DFT in our DFT code. rev-vdW-DF2 made the structures and vibrations, from starts that learned potentials proposed, and r²SCAN+rVV10, optB88-vdW and RPBE are single points on those structures. optB88-vdW is close kin to rev-vdW-DF2, so their agreement shows little, and RPBE has no dispersion, so it binds large fragments too weakly. A star marks what is adsorbed. Each fragment is alone in its cell on a clean face, where a film that grows is crowded and rough. Energies are electronic, with no zero-point energy unless they say so. The slab is Ru56, with its lowest 28 atoms held, in a cell of 0.93 nm² by 22.5 Å, with a dipole correction. Its k-mesh is 2×2 shifted for structures and 3×3 for energies, which are extrapolated from a Gaussian smearing of 0.2 eV. Each energy had a search for lower electronic states. rev-vdW-DF2's also tested for a magnet, and the other methods have spin only where it found one. Wavenumbers are with the slab held still, so by the reduced mass the stretch of a bond to one of its atoms is too low, by up to about half where that atom is much the lighter. Reactants and products are each at their lowest found, and apart, from runs that aren't among those timed here. Atoms count as bonded within 1.22 times the sum of their covalent radii plus 0.1 Å, and hollows of different stacking aren't told apart.", "search": "The learned potential PET-MAD began 18 scans and 40 guesses with the bonds half made, and refined the lowest, which it also tried at 24 other places. Another learned potential climbed from 32 copies of the lowest tops. DFT tried 4 of the lowest paths, and a lower one may exist. Moves between sites and conformers are taken to be faster than the step. One calculator jumped between all these structures, which is the likely cause of any warning on its trajectory's energy.", "known_errors": ["Against 15 barriers of small molecules on Ru, Rh, Ir and NiAl, derived from measurements (three are those of functionals that match molecular beams, one of them RPBE), the mean absolute error was 0.41 eV (46% of the mean size) in rev-vdW-DF2, 0.50 (55%) in r²SCAN+rVV10, 0.35 (39%) in optB88-vdW and 0.16 (18%) in RPBE. On average rev-vdW-DF2 put the 7 from the gas 0.56 eV (77%) too low, the 5 splittings on the surface 0.29 eV (31%) too low and the 3 recombinations 0.28 eV (22%) too high. In rev-vdW-DF2, 29 differences between them of over 0.2 eV (0.87 on average) were 58% off, and 86% had the right sign. So rev-vdW-DF2 missed our pass mark (0.2 eV and 25%, with differences under 50% off and 85% right in sign). RPBE met it. Trends between faces are barely tested. No measured case had a halogen, a precursor or a large ligand, or was on Mo or a silicide.", "A random 162 steps were searched again on PET-MAD alone, about three times as hard and from another seed. In rev-vdW-DF2 its top was over 0.1 eV lower (about 14% of a typical barrier) in 24, and that much higher in 11. Only 10 of the lower ones were converged saddles that lead to the products, and those were at most 0.5 eV lower.", "As a test of the program alone, VASP made r²SCAN+rVV10 single points on the same structures for 1099 steps of smaller fragments without spin. Its barriers differed from our DFT code's by a mean 0.004 eV (0.6% of their mean size), and by at most 0.03."], "outcome": "The top is a saddle that was converged on DFT's forces, with a negative curvature along its mode. DFT relaxations from its two sides gave the structures before and after it. Those could stop at 0.05 eV/Å, so either may be a shelf and no true minimum.", "top_above_the_reactants_eV": {"rev-vdW-DF2": 0.08, "r²SCAN+rVV10": 0.1, "optB88-vdW": 0.11, "RPBE": 0.19, "range": "0.11 eV, 92% of their mean size (0.03 eV without RPBE)"}, "reaction_energy_eV": {"rev-vdW-DF2": -0.68, "r²SCAN+rVV10": -0.77, "optB88-vdW": -0.56, "RPBE": -0.54, "range": "0.23 eV, 36% of their mean size (0.21 eV without RPBE)", "signs": "agree"}, "rates": {"about": "By transition-state theory, at kT/h over the highest in free energy of the top and the two sides, with no tunnelling, diffusion or count of equivalent paths. Where two fragments meet, a constant is per site, and is to be multiplied by both coverages. The adsorbate's atoms vibrate harmonically on a rigid slab, with imaginary modes and those under 50 cm⁻¹ raised to that, which understates the entropy of what is loosely bound.", "°C": [200, 300, 400], "forward": {"rev-vdW-DF2_zero_point_change_to_the_top_eV": -0.12, "rev-vdW-DF2_prefactor_over_the_top_at_300_°C_per_s": "5.8e+12", "log10_rate_constant_per_s": {"rev-vdW-DF2": [13.0, 13.1, 13.1], "r²SCAN+rVV10": [12.9, 12.9, 12.9], "optB88-vdW": [12.8, 12.8, 12.9], "RPBE": [11.9, 12.1, 12.3], "range": [1.1, 1.0, 0.8], "range_without_RPBE": [0.2, 0.3, 0.2]}}, "backward": {"rev-vdW-DF2_zero_point_change_to_the_top_eV": 0.0, "rev-vdW-DF2_prefactor_over_the_top_at_300_°C_per_s": "9.4e+12", "log10_rate_constant_per_s": {"rev-vdW-DF2": [4.7, 6.3, 7.3], "r²SCAN+rVV10": [3.6, 5.3, 6.4], "optB88-vdW": [5.8, 7.1, 8.0], "RPBE": [5.1, 6.5, 7.5], "range": [2.2, 1.8, 1.6], "range_without_RPBE": [2.2, 1.8, 1.6]}}}, "in_rev-vdW-DF2": {"apart": {"CH2CH*": "C to 3 Ru; H to 1 Ru; C to 1 Ru", "C2H2*": "C to 3 Ru (×2)", "H*": "H to 3 Ru"}, "along_the_path": {"before": {"eV_against_the_top_on_the_structures_mesh": -0.09, "parting_C3–H4_Å": 1.2, "bonded": "C to 2 Ru (×2); H to 1 Ru"}, "top": {"eV_against_the_top_on_the_structures_mesh": 0.0, "parting_C3–H4_Å": 1.52, "bonded": "C to 2 Ru (×2); H to 1 Ru"}, "after": {"eV_against_the_top_on_the_structures_mesh": -0.62, "parting_C3–H4_Å": 2.8, "bonded": "C to 2 Ru (×2); H to 3 Ru"}}, "at_the_top": {"bonds_to_the_slab_Å": {"C1–Ru(s)": [2.08, 2.1], "C3–Ru(s)": [2.1, 2.18], "H4–Ru(s)": [1.67]}, "own_bonds_Å": {"C1–H2": 1.1, "C1–C3": 1.44, "C3–H5": 1.1}, "bader_charge_e": -0.55, "bader_charges_e": {"C1": -0.33, "H2": 0.05, "C3": -0.29, "H4": -0.04, "H5": 0.06}, "work_function_eV": {"clean": 5.2, "with_it": 4.81}, "d_band_centre_of_the_bonded_atoms_when_clean_eV": -1.38, "largest_move_of_a_slab_atom_Å": 0.09, "wavenumbers_cm-1": "756i 192 311 326 459 518 576 659 856 1000 1115 1141 1813 2929 2946", "structure_Å": "C1 0.00 0.00 1.39; H2 0.07 -0.59 2.32; C3 -0.09 1.44 1.46; H4 1.27 2.12 1.45; H5 -0.29 1.92 2.43; Ru(s) 1.16 -0.65 -0.21; Ru(s) -1.50 -0.68 0.09; Ru(s) 1.16 2.06 -0.21; Ru(s) -1.52 2.10 0.07"}}, "run_times": ["a search for a fragment's poses with the learned potential PET-MAD (61 atoms): 142 s on 16 vCPUs (Intel Xeon).", "a search for a step's saddles with the learned potential PET-MAD (61 atoms): 510 s on 16 vCPUs (AMD EPYC).", "rev-vdW-DF2 search for a saddle and its ends in our DFT code, with the learned potential PET-MAD choosing the steps, 2 runs (61 atoms): 459 to 681 s each on 16 vCPUs (AMD EPYC, Intel Xeon).", "rev-vdW-DF2 relaxation of a slab in our DFT code (56 atoms): 27 s on 16 vCPUs (AMD EPYC).", "rev-vdW-DF2 single point on a slab in our DFT code, with a search for lower electronic states, 3 runs (56 to 61 atoms): 19 to 403 s each on 16 vCPUs (AMD EPYC, Intel Xeon).", "r²SCAN+rVV10 single point on a slab in our DFT code, with a search for lower electronic states, 2 runs (56 to 61 atoms): 134 to 188 s each on 16 vCPUs (AMD EPYC, Intel Xeon).", "optB88-vdW single point on a slab in our DFT code, with a search for lower electronic states, 2 runs (56 to 61 atoms): 45 to 65 s each on 16 vCPUs (AMD EPYC, Intel Xeon).", "RPBE single point on a slab in our DFT code, with a search for lower electronic states, 2 runs (56 to 61 atoms): 29 to 65 s each on 16 vCPUs (AMD EPYC, Intel Xeon).", "searches for saddles and their ends with a learned potential, and not DFT (61 atoms): 20 s on one shared H100.", "rev-vdW-DF2 force constants of an adsorbate by finite differences in our DFT code (61 atoms): 330 s on 16 vCPUs (AMD EPYC)."]}